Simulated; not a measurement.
{"material": "amorphous In₇₁Sn₁₈Mg₆Ga₅ oxide", "family": "amorphous oxide semiconductors", "design": {"base": "In", "second": "Mg", "second_percent": 6, "third": "Sn", "third_percent": 18, "fourth": "Ga", "fourth_percent": 5}, "nominal_atomic_percent": {"Ga": 1.95, "In": 27.73, "Mg": 2.34, "O": 60.94, "Sn": 7.03}, "method": "One cell of this glass, which learned potentials quenched from the melt and DFT then relaxed. One cell's values scatter about the glass's. Springs kept the hot anions from pairing. So fast a quench leaves more disorder than a real glass has, and the composition may really crystallise or unmix. VASP then calculated the cells in r²SCAN+rVV10 at one k-point, without spin. A cell counts as relaxed if no force is over 0.15 eV/Å. A learned potential proposes how the ions follow a strain or a field, and directions in which it slides are pinned. That can leave one cell's modulus a fifth too high. The moduli are Voigt's averages, an upper bound. Neighbours are counted within 1.32 times the cation's usual distance to its three nearest anions, and their means are over the cations. The mean bond length averages each kind of bond's median. The formation energy is from the elements' crystals and molecules, whose runs had their own cutoff and k-meshes, with no correction. The electrons' responses are plain r²SCAN's. ε∞ is from our DFT code, by perturbation theory on a 3×3×3 mesh, with the cells as VASP had relaxed them. The ions' part of κ is VASP's, with Born charges from a finite field at one k-point. The spectrum is VASP's, of independent electrons on a 3×3×3 mesh, with the empty bands raised by HSE06's shift. Tauc's line is fitted where α is 30,000 to 200,000 per cm, and no gap is given where it ends well below the cells' lowest transitions. The index is at 633 nm, from our DFT code's ε∞, with that spectrum's dispersion.", "check_against_measurements": {"summary": "Against measurements on dense films and bulk glasses of oxides and oxynitrides, this method's mean error, and its root-mean-square error in a change, were: density 1% low and 5% (45 cases); Young's modulus 18% low and 21% (29 cases); index 1% high and 3% (34 cases); dielectric constant κ 3% low and 37% (76 cases); Tauc gap 13% low and 23% (31 cases, and 1 with no value). Over amorphous materials of all sorts, they were 1% high and 2% for 50 bond lengths, and 1% high and 13% for 53 coordination numbers. No formation energy or thermal conductivity was compared. Those cases had ε∞ from VASP's finite field at one k-point, so the index and κ with our DFT code's ε∞ haven't been compared with measurements.", "properties": {"density": {"bar": "met", "least_change_taken_as_resolved": "12%"}, "Young's modulus": {"bar": "missed, with an error in a change of 21% (23% among films), against a bar of 11% and 64% for predicting no change", "least_change_taken_as_resolved": "26%"}, "refractive index": {"bar": "missed, with an error in a change of 4.1% among films, against a bar of 3.5% and 19% for predicting no change", "least_change_taken_as_resolved": "7%"}, "dielectric constant κ": {"bar": "missed, with an error in a change of 37% (45% among films), against a bar of 15% and 90% for predicting no change", "least_change_taken_as_resolved": "57%"}, "mean bond length": {"bar": "missed, with an error in a change of 2.7% among films, against a bar of 2% and 22% for predicting no change", "least_change_taken_as_resolved": "4%"}, "mean coordination number": {"bar": "missed, with an error in a change of 13% (15% among films), against a bar of 10% and 69% for predicting no change", "least_change_taken_as_resolved": "17%"}}}, "atoms_in_the_cell": {"Ga": 2, "In": 28, "Mg": 2, "O": 61, "Sn": 7}, "density_g_per_cm3": 6.769, "youngs_modulus_gpa": 131.171, "mean_coordination": 5.692, "mean_bond_length_angstrom": 2.129, "formation_energy_ev_per_atom": -1.851, "static_dielectric_constant": 15.34, "refractive_index": 2.163, "bulk_modulus_gpa": 127.331, "shear_modulus_gpa": 49.375, "electronic_dielectric_constant": 4.412, "hse06_gap_between_levels_at_gamma_ev": 2.101, "failures": [], "structure_from_the_learned_potential": {"cubic_cell_side_angstrom": 10.863, "positions_angstrom": {"Ga": [[7.159, 2.043, 4.308], [7.456, 1.173, 1.108]], "In": [[4.687, 6.926, 4.219], [10.623, 3.231, 4.871], [7.742, 4.866, 4.388], [1.0, 6.356, 3.588], [2.205, 9.297, 2.578], [0.481, 9.014, 5.406], [6.491, 4.388, 1.252], [2.01, 6.31, 6.888], [4.477, 2.595, 2.729], [10.221, 9.578, 0.25], [1.704, 1.062, 10.798], [6.815, 7.785, 1.16], [3.49, 5.994, 1.505], [10.32, 0.942, 2.702], [4.956, 9.786, 6.848], [9.571, 3.014, 10.356], [4.042, 3.781, 9.97], [1.601, 3.375, 2.012], [4.885, 4.447, 6.623], [9.708, 5.918, 1.455], [7.324, 5.617, 9.357], [9.928, 4.807, 7.629], [4.702, 7.16, 9.407], [7.198, 2.284, 7.726], [10.244, 8.081, 8.302], [10.22, 0.895, 7.905], [1.237, 6.158, 10.324], [7.209, 7.258, 6.632]], "Mg": [[4.193, 1.529, 7.983], [4.447, 0.286, 0.646]], "O": [[2.752, 2.212, 9.202], [0.65, 0.03, 9.277], [0.178, 2.236, 0.884], [3.293, 4.336, 2.918], [0.853, 6.588, 1.486], [6.672, 0.263, 5.057], [0.877, 4.352, 6.364], [3.366, 2.653, 6.381], [2.881, 7.336, 3.14], [10.807, 2.939, 8.588], [9.139, 4.406, 5.767], [7.054, 9.27, 7.316], [9.057, 8.124, 1.303], [8.954, 2.304, 3.791], [5.374, 5.379, 10.434], [8.935, 9.256, 9.506], [5.833, 0.449, 8.147], [0.147, 8.352, 3.378], [3.876, 8.479, 8.091], [2.987, 1.615, 1.488], [5.46, 6.432, 2.227], [1.359, 8.501, 7.318], [3.22, 10.503, 10.171], [5.884, 6.175, 7.9], [8.676, 1.275, 6.518], [10.234, 5.0, 10.568], [6.436, 3.689, 3.251], [6.29, 6.022, 5.254], [0.737, 8.368, 9.95], [0.858, 10.437, 1.475], [5.333, 3.184, 8.308], [2.417, 4.51, 0.301], [8.269, 3.898, 8.705], [8.414, 1.113, 9.196], [4.185, 1.061, 4.18], [6.332, 8.346, 10.079], [0.856, 1.601, 6.467], [9.005, 0.19, 1.271], [9.502, 10.335, 4.124], [4.999, 8.897, 4.965], [2.988, 4.817, 8.222], [6.543, 3.097, 5.802], [4.222, 9.812, 2.108], [8.399, 8.296, 5.253], [1.115, 1.949, 3.783], [8.674, 6.348, 3.222], [3.118, 7.186, 10.696], [5.143, 2.887, 0.714], [6.98, 9.016, 2.84], [3.654, 5.883, 5.703], [1.967, 10.135, 4.519], [7.988, 2.907, 0.808], [6.337, 0.125, 0.101], [7.737, 5.916, 0.528], [3.184, 0.045, 7.053], [0.141, 4.501, 3.127], [6.359, 1.137, 2.669], [0.588, 6.898, 5.501], [8.697, 6.631, 7.975], [0.481, 6.176, 8.366], [10.005, 9.77, 6.9]], "Sn": [[8.956, 8.458, 3.309], [5.503, 10.304, 3.562], [2.216, 9.529, 8.792], [1.804, 3.152, 7.654], [7.173, 10.196, 9.314], [2.472, 1.064, 5.287], [8.327, 10.273, 5.837]]}}, "structure_relaxed_by_dft": {"cubic_cell_side_angstrom": 10.852, "positions_angstrom": {"Ga": [[7.156, 2.033, 4.324], [7.45, 1.184, 1.108]], "In": [[4.681, 6.904, 4.213], [10.611, 3.223, 4.87], [7.756, 4.867, 4.371], [0.981, 6.346, 3.579], [2.2, 9.282, 2.573], [0.473, 9.005, 5.391], [6.486, 4.409, 1.269], [2.006, 6.309, 6.864], [4.484, 2.59, 2.729], [10.221, 9.568, 0.244], [1.703, 1.063, 10.786], [6.79, 7.791, 1.144], [3.476, 5.995, 1.503], [10.324, 0.935, 2.698], [4.96, 9.789, 6.832], [9.564, 3.012, 10.351], [4.041, 3.768, 9.978], [1.603, 3.374, 2.019], [4.897, 4.43, 6.61], [9.699, 5.936, 1.422], [7.309, 5.61, 9.344], [9.908, 4.808, 7.629], [4.677, 7.133, 9.374], [7.184, 2.278, 7.737], [10.232, 8.074, 8.286], [10.21, 0.903, 7.896], [1.25, 6.14, 10.287], [7.194, 7.247, 6.622]], "Mg": [[4.185, 1.524, 7.991], [4.439, 0.266, 0.651]], "O": [[2.739, 2.215, 9.197], [0.654, 0.033, 9.259], [0.178, 2.237, 0.888], [3.299, 4.336, 2.926], [0.866, 6.561, 1.469], [6.657, 0.244, 5.071], [0.882, 4.354, 6.341], [3.363, 2.655, 6.382], [2.873, 7.324, 3.146], [10.797, 2.941, 8.581], [9.118, 4.384, 5.777], [7.049, 9.257, 7.309], [9.039, 8.128, 1.292], [8.952, 2.293, 3.791], [5.359, 5.381, 10.435], [8.923, 9.24, 9.497], [5.831, 0.453, 8.146], [0.142, 8.349, 3.355], [3.887, 8.481, 8.071], [2.998, 1.619, 1.482], [5.459, 6.425, 2.223], [1.375, 8.492, 7.287], [3.224, 10.5, 10.147], [5.869, 6.147, 7.874], [8.656, 1.275, 6.515], [10.222, 5.001, 10.526], [6.432, 3.691, 3.261], [6.294, 6.013, 5.231], [0.747, 8.36, 9.93], [0.868, 10.434, 1.469], [5.321, 3.184, 8.318], [2.414, 4.498, 0.308], [8.251, 3.889, 8.704], [8.409, 1.106, 9.203], [4.181, 1.05, 4.184], [6.313, 8.328, 10.047], [0.852, 1.604, 6.457], [9.002, 0.19, 1.272], [9.49, 10.326, 4.123], [4.982, 8.875, 4.959], [2.956, 4.842, 8.25], [6.511, 3.074, 5.815], [4.219, 9.786, 2.108], [8.397, 8.275, 5.248], [1.124, 1.944, 3.779], [8.688, 6.343, 3.212], [3.11, 7.19, 10.681], [5.162, 2.888, 0.723], [6.966, 9.006, 2.838], [3.654, 5.858, 5.698], [1.961, 10.126, 4.511], [7.982, 2.928, 0.818], [6.33, 0.107, 0.115], [7.73, 5.927, 0.518], [3.173, 0.046, 7.053], [0.131, 4.486, 3.124], [6.356, 1.132, 2.678], [0.56, 6.889, 5.492], [8.677, 6.624, 7.969], [0.473, 6.18, 8.338], [9.999, 9.762, 6.901]], "Sn": [[8.938, 8.454, 3.299], [5.495, 10.285, 3.563], [2.221, 9.529, 8.761], [1.8, 3.162, 7.649], [7.162, 10.175, 9.309], [2.467, 1.063, 5.282], [8.32, 10.254, 5.839]]}}, "run_times": ["r²SCAN response to a field in our DFT code, 4 runs (100 to 102 atoms): 28 to 35 s each on one H100."]}